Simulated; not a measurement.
{"what": "The passage of one Sc atom through monolayer 1T-PtS₂ with one S vacancy in the upper face.", "series": ["Metals through monolayer 1T-PtS₂ with one S vacancy in the upper face (the metal changes)", "Sc through openings in monolayer 1T-PtS₂ (the opening changes)", "Sc through sheets with one chalcogen vacancy in the upper face (the sheet changes)"], "method": "Plane-wave PAW DFT in our DFT code, with a smooth cutoff about 570 eV, Gaussian smearing of 0.01 eV, a dipole correction and a search for lower electronic states at each minimum and top. Structures, and every value that names no other method, are from r²SCAN+rVV10 on Γ alone, at its own lattice constant. The values of HSE06+rVV10, rev-vdW-DF2, RPBE are single points at those structures, and not their own minima or saddles. HSE06's rVV10 has our DFT code's own fitted damping. RPBE has no dispersion. Each value under energies includes the change that r²SCAN+rVV10 gave on a Γ-centred 3×3 k-mesh. The periodic cell is neutral, with one guest, and the sheet free-standing, with no substrate, metal film or field. Energies are static, with no zero-point or thermal terms, and with collinear spin and no spin–orbit coupling.", "search": "The learned potential PET-MAD-S 1.6 proposed the structures: it dropped the atom on up to ten spots of each face (or of one, where they're alike) and put it at 16 random places in the sheet, all within 2.6 Å of the defect's middle, and relaxed 13 ways through, of which 3 had their minima relaxed in DFT. The minima and tops given here were then relaxed in r²SCAN+rVV10, with every atom free and the cell fixed, the tops by a climbing elastic band. The atom was also dropped into the widest channel in r²SCAN+rVV10 itself. The path is the lowest over all those hops, which may be joined through copies by symmetry. Hops that looked far lower than the highest weren't climbed. No search was made for a path on which one of the sheet's atoms goes on in the guest's place, so a lower route may exist. Bands were split at their relaxed dips, which then count as stops.", "lab_check": "The barriers are unchecked, as we found no measured one for a metal's passage through a known opening. Against related measurements, mostly on supported sheets or bulk crystals, r²SCAN+rVV10 missed two of our marks. Taking a top under the free atom's energy plus 0.3 eV as passable, it gave 4 of 5 reported outcomes (3 of them inferred with DFT's help), but not the only one that was blocked, Au at bilayer silica. For K on graphene it gave a binding 46% (0.46 eV) stronger, and a height just over 7% lower, than those on graphite, against marks of 25% and 7%. It met our marks on 6 bond lengths in graphene's holes (1.2% off on average; 4 are EXAFS fits of N-doped carbon powders) and on adatoms' sites and magnetism (5 of 6 right, but not Co's site).", "known_errors": "The search can miss a lower path or minimum. A second one, with other random starts and twice the effort, moved 5 of 58 random cases' barriers by over 0.1 eV: one down by 0.4 eV (53%), and four up by 8 to 14%. Another learned potential led DFT to a barrier over 0.1 eV lower in 2 of 27 (by 4 to 5%), and to such a deeper minimum in 1 of 28 (by 7% of its binding). Cells about twice as large moved 10 barriers by 0.05 eV on average (1.5% of their mean, but 45% of the smallest), and their binding energies by up to 7%, though the cases that depend most on the k-mesh weren't among them. In 4 cases VASP, on the same structures, differed by up to 0.02 eV in the barrier (at most 8%) and up to 0.13 eV in the binding energy (29% of that one).", "definitions": "A minimum counts if the guest has pulled none of the sheet's atoms from its place and lies within 3.4 Å of the defect's axis, or else only where no other was found. A landing is the lowest such one that an atom dropped from that side relaxed into, which can lie within the sheet, or at which the proposed paths stopped at over 1.8 Å from the middle on that side, if the way from there has the same top. A barrier is the path's top over that landing, so it leaves out the energy to get away again afterwards. The binding energy is the free atom's and the empty sheet's, less that of the deepest minimum that counts, which needn't lie on the path. A height is over the sheet's middle plane, as that lies about the atom. The solid metal is hcp Sc. Where the atom slides on from such a landing, over humps of under 0.1 eV, to a minimum that still lies over 0.2 Å on its side, that is the landing instead.", "empty_sheet": {"cell": "Pt16S31", "unstrained_lattice_constant_A": 3.524, "faces_are_alike": false, "widest_straight_channel_radius_to_the_nuclei_A": 1.98, "cell_moment_muB": {"r²SCAN+rVV10": 0.0, "HSE06+rVV10": 0.0, "rev-vdW-DF2": 0.0, "RPBE": 0.0}, "highest_filled_and_lowest_empty_level_from_the_upper_vacuum_eV": {"r²SCAN+rVV10": [-6.29, -5.02], "HSE06+rVV10": [-6.51, -4.86]}, "about": "This is the lowest form that was found from starts near the plain cut. One whose atoms have hopped to other sites could be lower.", "largest_move_as_the_opening_relaxed_A": 0.09}, "free_atom_moment_muB": {"r²SCAN+rVV10": 1.0, "HSE06+rVV10": 1.0, "rev-vdW-DF2": 1.0, "RPBE": 1.0}, "outcome": "From below the atom can stop at a height of -1.7 Å, but a way that never rises more than 0.1 eV above that leads on to a minimum that is 0.16 eV lower, in r²SCAN+rVV10 on the coarser k-mesh. So that minimum is taken as the landing. On the way from below the atom meets a trap, out of which it has to climb about 2.2 eV in r²SCAN+rVV10, more than the barrier from that side. In its deepest minimum the guest has taken the site of one Pt, which it has pushed 1.7 Å away. That minimum still counts, as that atom keeps at least half of its bonds.", "energies": {"barrier_from_above_eV": {"r²SCAN+rVV10": 1.66, "HSE06+rVV10": 1.68, "rev-vdW-DF2": 1.56, "RPBE": 1.58}, "barrier_from_below_eV": {"r²SCAN+rVV10": 1.34, "HSE06+rVV10": 1.5, "rev-vdW-DF2": 1.27, "RPBE": 1.4}, "binding_energy_eV": {"r²SCAN+rVV10": 6.27, "HSE06+rVV10": 5.96, "rev-vdW-DF2": 6.0, "RPBE": 5.41}, "top_over_the_free_atom_eV": {"r²SCAN+rVV10": -4.28, "HSE06+rVV10": -4.04, "rev-vdW-DF2": -4.0, "RPBE": -3.17}, "top_over_the_deepest_minimum_eV": {"r²SCAN+rVV10": 2.0, "HSE06+rVV10": 1.92, "rev-vdW-DF2": 2.0, "RPBE": 2.24}, "deepest_minimum_over_the_solid_metal_eV": {"r²SCAN+rVV10": -2.08}, "top_over_the_solid_metal_eV": {"r²SCAN+rVV10": -0.08}, "deepest_minimum_over_an_adatom_on_the_perfect_sheet_eV": {"r²SCAN+rVV10": -1.68, "HSE06+rVV10": -1.54, "rev-vdW-DF2": -1.66, "RPBE": -1.77}, "top_over_an_adatom_on_the_perfect_sheet_eV": {"r²SCAN+rVV10": 0.32, "HSE06+rVV10": 0.38, "rev-vdW-DF2": 0.34, "RPBE": 0.48}}, "agreement": {"barrier_from_above": "The 4 functionals span 0.12 eV (7% of r²SCAN+rVV10's value), and agree on the sign.", "binding_energy": "The 4 functionals span 0.86 eV (14% of r²SCAN+rVV10's value), and agree on the sign.", "top_over_the_free_atom": "The 4 functionals span 1.11 eV (26% of r²SCAN+rVV10's value), and agree on the sign."}, "rates": {"about": "log₁₀ of the passages a second of an atom at the upper landing, by Arrhenius's law with an assumed, and not calculated, attempt frequency of 10¹³ per second. It leaves out getting away on the far side, and the atom's leaving by easier ways.", "at_100_C": {"r²SCAN+rVV10": -9.4, "HSE06+rVV10": -9.7, "rev-vdW-DF2": -8.1, "RPBE": -8.3, "spread_in_decades": 1.6}, "at_400_C": {"r²SCAN+rVV10": 0.6, "HSE06+rVV10": 0.4, "rev-vdW-DF2": 1.3, "RPBE": 1.2, "spread_in_decades": 0.9}}, "landing_from_above": {"height_A": 1.4, "nearest_neighbours_A": {"Pt": [2.46, 2.53, 2.53]}, "guest_hirshfeld_moment_muB": 0.2, "guest_bader_charge_e": 1.63, "largest_move_of_a_sheet_atom_A": 0.3, "cell_moment_muB": {"r²SCAN+rVV10": 1.0, "HSE06+rVV10": 1.0, "rev-vdW-DF2": 1.0, "RPBE": 1.0}, "highest_filled_and_lowest_empty_level_from_the_upper_vacuum_eV": {"r²SCAN+rVV10": [-5.61, -5.53], "HSE06+rVV10": [-5.89, -5.49]}}, "landing_from_below": {"height_A": -1.5, "nearest_neighbours_A": {"S": [2.38, 2.42, 2.47, 2.68], "Pt": [2.62, 2.78, 2.81]}, "guest_hirshfeld_moment_muB": 0.03, "guest_bader_charge_e": 1.74, "sheet_bonds_opened": ["Pt–S from 2.40 to 3.38 Å", "Pt–S from 2.40 to 3.21 Å"], "largest_move_of_a_sheet_atom_A": 0.83, "cell_moment_muB": {"r²SCAN+rVV10": 1.0, "HSE06+rVV10": 1.0, "rev-vdW-DF2": 1.0, "RPBE": 1.0}, "highest_filled_and_lowest_empty_level_from_the_upper_vacuum_eV": {"r²SCAN+rVV10": [-5.76, -5.28], "HSE06+rVV10": [-6.07, -5.09]}}, "deepest_minimum": {"height_A": 0.66, "nearest_neighbours_A": {"Pt": [2.45, 3.09, 3.12], "S": [2.52, 2.53, 2.72, 2.94]}, "guest_hirshfeld_moment_muB": 0.01, "guest_bader_charge_e": 1.79, "sheet_bonds_opened": ["Pt–S from 2.39 to 3.54 Å", "Pt–S from 2.39 to 3.76 Å"], "largest_move_of_a_sheet_atom_A": 1.66, "cell_moment_muB": {"r²SCAN+rVV10": 1.0, "HSE06+rVV10": 1.0, "rev-vdW-DF2": 1.0, "RPBE": 1.0}, "highest_filled_and_lowest_empty_level_from_the_upper_vacuum_eV": {"r²SCAN+rVV10": [-5.86, -5.24], "HSE06+rVV10": [-6.23, -5.05]}}, "top_of_the_path": {"height_A": 0.48, "nearest_neighbours_A": {"Pt": [2.43, 2.49, 2.6], "S": [2.51, 2.69]}, "guest_hirshfeld_moment_muB": 0.09, "guest_bader_charge_e": 1.71, "sheet_bonds_opened": ["Pt–S from 2.34 to 3.62 Å"], "sheet_bonds_made": ["Pt–Pt from 3.55 to 2.71 Å"], "largest_move_of_a_sheet_atom_A": 1.07, "cell_moment_muB": {"r²SCAN+rVV10": 1.0, "HSE06+rVV10": 1.0, "rev-vdW-DF2": 1.0, "RPBE": 1.0}, "highest_filled_and_lowest_empty_level_from_the_upper_vacuum_eV": {"r²SCAN+rVV10": [-5.78, -5.34], "HSE06+rVV10": [-6.07, -5.27]}, "energy_of_bending_the_sheet_alone_eV": 4.24}, "lower_minimum_with_an_atom_of_the_sheet_out_of_its_place": {"under_the_deepest_that_counts_eV": 0.3, "height_A": -0.39, "from_the_axis_A": 2.49, "nearest_neighbours_A": {"S": [2.43, 2.46, 2.56, 2.6, 2.61], "Pt": [2.58, 3.11]}, "sheet_bonds_opened": ["Pt–S from 2.34 to 3.36 Å", "Pt–S from 2.39 to 3.19 Å", "Pt–S from 2.40 to 4.99 Å", "Pt–S from 2.34 to 2.93 Å", "Pt–S from 2.39 to 3.41 Å"], "sheet_bonds_made": ["Pt–Pt from 3.43 to 2.59 Å", "Pt–Pt from 3.43 to 2.54 Å"]}, "path": {"about": "From above to below, in r²SCAN+rVV10, without the finer mesh. Energies count from the landing from above, and the images' include the smearing's entropy.", "steps": [{"minimum_eV": 0.0, "height_A": 1.4, "nearest_neighbours_A": {"Pt": [2.46, 2.53, 2.53]}}, {"hop": "climbed", "top_eV": 1.63, "images_height_A": [1.4, 1.16, 0.87, 0.48, 0.08, -0.2, -0.22, -0.36], "images_eV": [0.0, 0.42, 1.41, 1.63, 1.07, 0.48, 0.16, -0.27], "images_cell_moment_muB": [1.0, 1.0, 1.0, 1.0, 1.0, 1.0, 1.0, 1.0]}, {"minimum_eV": -0.27, "height_A": -0.36, "nearest_neighbours_A": {"S": [2.45, 2.45, 2.5], "Pt": [2.55]}}, {"hop": "not climbed, as it looked far lower than the highest"}, {"minimum_eV": -0.58, "height_A": -0.91, "nearest_neighbours_A": {"S": [2.46, 2.54, 2.54, 2.7, 2.7], "Pt": [2.46]}}, {"hop": "climbed", "top_eV": 0.48, "images_height_A": [-0.91, -1.4, -1.85, -2.13, -2.27], "images_eV": [-0.58, -0.47, 0.04, 0.48, 0.44], "images_cell_moment_muB": [1.0, 1.0, 1.0, 1.0, 1.0]}, {"minimum_eV": 0.44, "height_A": -2.27, "nearest_neighbours_A": {"S": [2.38, 2.46, 2.46], "Pt": [2.49]}}, {"hop": "climbed", "top_eV": 0.89, "images_height_A": [-2.27, -2.2, -2.07, -1.91, -1.72], "images_eV": [0.44, 0.57, 0.89, 0.55, 0.42], "images_cell_moment_muB": [1.0, 1.0, 1.0, 1.0, 1.0]}, {"minimum_eV": 0.42, "height_A": -1.72, "nearest_neighbours_A": {"S": [2.34, 2.38, 2.46, 2.94], "Pt": [2.64, 2.8, 2.97]}}, {"hop": "climbed", "top_eV": 0.45, "images_height_A": [-1.72, -1.7, -1.61, -1.54, -1.5], "images_eV": [0.42, 0.45, 0.35, 0.28, 0.26], "images_cell_moment_muB": [1.0, 1.0, 1.0, 1.0, 1.0]}, {"minimum_eV": 0.26, "height_A": -1.5, "nearest_neighbours_A": {"S": [2.38, 2.42, 2.47, 2.68], "Pt": [2.62, 2.78, 2.81]}}], "crosses_this_far_from_the_axis_A": 0.7, "higher_paths_tops_eV": [2.0, 2.07]}, "structures": {"about": "Cartesian positions in Å, from r²SCAN+rVV10, of the guest and of 24 of the sheet's atoms about its way.", "cell": [[14.094, 0.0, 0.0], [-7.047, 12.206, 0.0], [0.0, 0.0, 16.0]], "empty": ["Pt -1.71 0.99 -0.07", "S -1.75 -1.01 -1.29", "Pt -3.51 4.05 0.02", "S -1.72 3.00 1.23", "S -3.53 2.04 -1.23", "Pt 0.00 -1.98 -0.07", "S 1.73 -2.99 1.23", "S 0.00 -4.08 -1.23", "Pt 1.71 0.99 -0.07", "S 3.46 -0.01 1.23", "S 1.75 -1.01 -1.29", "Pt 0.00 4.06 -0.02", "S 1.72 3.00 1.23", "S 0.00 2.02 -1.29", "S -1.77 5.08 -1.25", "Pt 3.51 -2.03 -0.02", "Pt 3.51 4.05 0.02", "S 3.53 2.04 -1.23", "S 1.77 5.08 -1.25", "Pt -5.26 1.01 0.02", "S -3.46 -0.01 1.23", "S -5.28 -1.01 -1.25", "Pt -3.51 -2.03 -0.02", "S -1.73 -2.99 1.23"], "landing_from_above": ["Sc -0.05 0.03 1.41", "Pt -1.79 1.03 -0.03", "S -1.73 -1.02 -1.21", "Pt -3.54 4.08 0.01", "S -1.76 3.03 1.24", "S -3.75 2.17 -1.39", "Pt 0.01 -2.08 0.00", "S 1.76 -3.04 1.27", "S 0.00 -4.29 -1.37", "Pt 1.80 1.03 0.00", "S 3.52 0.00 1.27", "S 1.74 -1.00 -1.20", "Pt 0.00 4.07 0.01", "S 1.77 3.05 1.26", "S 0.02 2.01 -1.21", "S -1.77 5.08 -1.23", "Pt 3.53 -2.04 0.01", "Pt 3.53 4.07 0.00", "S 3.71 2.15 -1.37", "S 1.76 5.08 -1.24", "Pt -5.30 1.03 0.01", "S -3.51 0.01 1.24", "S -5.28 -1.01 -1.23", "Pt -3.52 -2.03 0.01", "S -1.76 -3.05 1.26"], "landing_from_below": ["Sc -1.73 2.81 -1.77", "Pt -1.59 0.76 -0.15", "S -1.72 -1.20 -1.30", "Pt -3.60 4.13 -0.15", "S -1.73 2.90 0.90", "S -4.11 2.37 -1.73", "Pt 0.05 -2.05 0.01", "S 1.77 -3.00 1.37", "S 0.01 -4.15 -1.17", "Pt 1.80 0.92 -0.10", "S 3.47 0.03 1.33", "S 1.83 -1.13 -1.19", "Pt 0.03 4.13 -0.08", "S 1.65 2.97 1.12", "S 0.15 1.36 -1.68", "S -1.76 5.25 -1.38", "Pt 3.55 -2.04 0.13", "Pt 3.50 4.06 0.05", "S 3.63 2.07 -1.23", "S 1.79 5.15 -1.21", "Pt -5.29 1.06 -0.09", "S -3.42 0.08 1.09", "S -5.29 -1.02 -1.25", "Pt -3.51 -2.04 0.00", "S -1.74 -2.99 1.29"], "deepest_minimum": ["Sc 0.01 -1.51 0.63", "Pt -1.63 1.03 -0.03", "S -1.77 -0.97 -1.36", "Pt -3.52 4.07 0.05", "S -1.73 3.02 1.26", "S -3.55 2.05 -1.20", "Pt 0.22 -2.29 -1.69", "S 1.83 -3.09 1.36", "S -0.09 -4.51 -1.50", "Pt 1.65 1.07 -0.01", "S 3.41 0.02 1.29", "S 1.93 -0.78 -1.47", "Pt -0.02 4.11 0.03", "S 1.68 3.03 1.31", "S 0.00 2.11 -1.27", "S -1.79 5.12 -1.21", "Pt 3.47 -1.99 0.00", "Pt 3.50 4.07 0.11", "S 3.56 2.08 -1.17", "S 1.77 5.11 -1.17", "Pt -5.24 1.01 0.09", "S -3.39 0.00 1.28", "S -5.24 -1.01 -1.18", "Pt -3.46 -2.03 0.03", "S -1.80 -3.10 1.38"], "top_of_the_path": ["Sc -0.27 0.56 0.53", "Pt -2.64 1.08 0.46", "S -1.85 -0.93 -1.06", "Pt -3.55 4.14 -0.02", "S -1.78 3.09 1.31", "S -3.57 2.16 -1.32", "Pt -0.01 -1.99 0.04", "S 1.74 -3.02 1.21", "S 0.00 -4.26 -1.40", "Pt 2.07 1.07 -0.13", "S 3.63 0.00 1.22", "S 1.78 -1.01 -1.23", "Pt 0.03 4.00 -0.07", "S 1.85 3.04 1.19", "S 0.30 2.04 -1.41", "S -1.75 5.07 -1.27", "Pt 3.54 -2.05 -0.01", "Pt 3.59 4.09 -0.09", "S 3.85 2.21 -1.51", "S 1.78 5.08 -1.30", "Pt -5.32 1.02 0.05", "S -3.86 -0.30 1.72", "S -5.28 -1.05 -1.14", "Pt -3.58 -2.10 0.17", "S -1.71 -3.07 1.30"]}, "run_times": ["relaxation with r²SCAN+rVV10 in our DFT code (3 atoms): 8 s on 8 vCPUs (AMD EPYC).", "starting structures, relaxed by the learned potential PET-MAD-S 1.6 (47 atoms): 30 s on 4 vCPUs (AMD EPYC).", "r²SCAN+rVV10 relaxations in our DFT code, with searches for lower electronic states, 27 runs (47 to 48 atoms): 68 to 657 s each on 16 vCPUs (AMD EPYC, Intel Xeon).", "a search for resting places and paths, by the learned potential PET-MAD-S 1.6 (48 atoms): 614 s on 8 vCPUs (Intel Xeon).", "r²SCAN+rVV10 climbing elastic band in our DFT code, with a search for lower electronic states at its top, 9 runs (48 atoms): 406 to 1,889 s each on 16 vCPUs (AMD EPYC, Intel Xeon, Intel Xeon 6975P-C).", "single points in our DFT code, with searches for lower electronic states, by r²SCAN+rVV10, rev-vdW-DF2, RPBE, 6 runs (1 to 48 atoms): 60 to 990 s each on 16 vCPUs (AMD EPYC, AMD EPYC 9755, Intel Xeon 6975P-C).", "HSE06+rVV10 single point in our DFT code, started from r²SCAN+rVV10's, with searches for lower electronic states, 4 runs (48 atoms): 27 to 65 s each on one H100.", "single points in our DFT code, with searches for lower electronic states, by r²SCAN+rVV10 (47 atoms): 589 s on 16 vCPUs (Intel Xeon).", "HSE06+rVV10 single point in our DFT code, started from r²SCAN+rVV10's, with searches for lower electronic states, 2 runs (1 to 47 atoms): 14 to 29 s each on one H200.", "r²SCAN+rVV10 relaxation of the solid metal in our DFT code (2 atoms): 51 s on 8 vCPUs (AMD EPYC)."]}